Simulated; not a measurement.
{"material": "amorphous SiO₂/largely crystalline HfO₂ with an oxide layer of U, at 3.6×10¹⁴ cations/cm²", "family": "thinner and thicker dipole layers between amorphous silica and largely crystalline hafnia", "design": {"dopant": "U", "codopant": null, "share": 50, "cations": 4}, "added_cations_1e14_per_cm2": {"U": 3.63}, "method": "Learned potentials made this structure. NEP89 quenched the two films, and PET-MAD relaxed them, and then, with every mass set to 25 u, melted the middle of the stack at 5000 K, held it at 3200 K for 4.5 ps, cooled it to 1400 K in 9 ps and then to 100 K, and relaxed it. r²SCAN at 500 eV (PAW, Γ point, dipole correction) then relaxed it for up to 12 steps, towards 0.12 eV/Å. Atoms tagged 0 stayed where the potentials put them, and those tagged 2 moved as one body. The undoped stacks' and crystalline oxides' values were calculated beforehand in the DFT code, with the same PAW files. A threshold shift is the vacuum step of a blank, which is the same stack with a layer of HfO₂, less this stack's. The blank's layer has as many cations as this one. What HSE06 adds to the blank is taken from a blank with eight. No cell was tested for whether bonds still join the silica to the hafnia.", "check_against_measurements": "At this dose the method failed its check. With La, Al and Y, mean shifts from the blank were 0.165 V off, where predicting no shift gives 0.166, though the three came out in the measured order. From the stack with no layer, which wasn't the check's zero, they were 0.05 V off. The measured values were interpolated or scaled from other doses, and the other elements and quantities are unchecked at this one. No measured shift was compared for U.", "limits": "There is no silicon channel, gate metal or fixed charge, and the layer was put at the interface by hand. The potentials have no explicit long-range electrostatics. PET-MAD's energies favour large dipoles more than r²SCAN's do, so it probably exaggerates differences between layers. The slab's free faces can set its gap. The melt's height is fixed by an assumed volume for each oxide, which the added thickness mostly repeats.", "note": "This is one small glass. Its step scatters from glass to glass by 0.6 to 1.2 V, depending on the layer, so only the mean of many is a prediction. A state's shares are as the DFT code divides it among the atoms, and another division would give other shares.", "zero_of_the_shifts": "The blank only adds HfO₂ to HfO₂, which should shift nothing, yet its vacuum step lies 0.21 ± 0.05 V from that of the stack with no layer, for an unknown cause. So the zero of these shifts is unsure by about that much, and those from the blank were mostly more negative than the measured ones.", "threshold_shift_of_all_cells_V": {"mean": -0.295, "standard_error": 0.068, "cells": 122, "mean_from_the_stack_with_no_layer": -0.094}, "r2SCAN": {"vacuum_step_hafnia_less_silica_eV": -1.723, "slab_gap_eV": 1.777, "highest_filled_state_shares": {"O": 0.92, "Si": 0.02, "Hf": 0.02, "U": 0.04}, "lowest_empty_state_shares": {"O": 0.14, "Si": 0.0, "Hf": 0.01, "U": 0.85}, "threshold_shift_V": 0.473, "largest_force_left_eV_per_angstrom": 0.756, "dopants": {"U": {"effective_coordination_number": 4.08, "oxygen_bond_angstrom": 1.981, "share_of_its_oxygens_on_Si": 0.11, "share_of_its_oxygens_on_Hf": 0.72}}, "Si_O_Si_bridges": 44, "oxygens_on_one_Si": 8, "O_O_bonds": 0}, "structure_from_the_learned_potentials": {"cell_angstrom": [10.5, 10.5, 28.0], "elements": "O O Si O O O O O O Si Si Si Si O O Si O Si O O O Si Si O O Si O O Si O O O O Si O Si Si O O Si O O O O O O O O Si O O O Si O O O O Si Si Si Si O Si Si O O O O O Si O O Hf O O Hf O Hf Hf O O O Hf Hf O O Hf O Hf O Hf O O O Hf O Hf O O O O O Hf O O O O O O O O O O O O O O O O Hf O O Hf Hf O O O Hf O O Hf Hf O O O Hf O O Hf Hf O Hf Hf Hf O U O O O O U U O O U O O O O O", "tags": "1100100101001000111011101110101010011110011010010110010101100001001110102121212121212111222222121111122122221112111121111112112222112222122121221111111111111111", "positions_angstrom": [[10.173, 9.35, 14.359], [4.462, 8.366, 9.788], [0.344, 5.976, 5.995], [9.718, 9.804, 5.184], [3.946, 2.296, 9.859], [4.152, 6.838, 7.682], [7.251, 0.693, 5.068], [10.434, 4.881, 10.265], [0.529, 8.757, 7.302], [7.089, 10.199, 11.154], [0.458, 9.596, 8.674], [3.5, 6.407, 6.255], [3.674, 3.413, 11.07], [6.832, 5.11, 6.545], [0.654, 3.058, 7.727], [5.507, 4.121, 6.414], [6.966, 10.214, 9.548], [9.394, 8.269, 10.9], [8.0, 5.422, 8.981], [6.113, 8.684, 7.688], [1.067, 2.502, 10.327], [5.294, 3.132, 9.424], [8.852, 5.244, 10.357], [4.323, 5.068, 5.798], [0.311, 8.358, 11.672], [1.472, 9.51, 11.469], [4.883, 0.348, 17.217], [5.189, 3.599, 7.922], [0.27, 2.076, 8.997], [5.562, 2.706, 5.542], [8.234, 3.92, 11.139], [8.28, 10.356, 7.271], [7.615, 1.208, 11.56], [6.818, 10.139, 7.954], [4.544, 0.043, 5.152], [0.683, 0.156, 14.055], [3.436, 6.683, 13.698], [3.021, 9.315, 11.853], [9.632, 8.95, 9.432], [5.759, 1.071, 5.705], [3.595, 9.379, 7.302], [5.697, 9.609, 11.77], [6.73, 2.453, 9.513], [9.48, 6.137, 6.925], [3.591, 5.085, 13.834], [8.721, 3.647, 7.275], [3.735, 7.748, 5.293], [1.588, 9.556, 9.84], [0.486, 8.895, 5.668], [9.234, 2.021, 9.542], [8.804, 6.758, 10.925], [1.92, 6.02, 6.473], [4.563, 8.34, 8.106], [10.301, 3.128, 19.017], [1.916, 9.595, 5.223], [5.084, 4.198, 10.676], [0.292, 7.362, 5.099], [4.418, 8.613, 11.439], [7.988, 2.414, 10.502], [8.717, 0.44, 5.8], [3.476, 9.358, 5.674], [0.119, 4.393, 5.516], [10.071, 3.192, 6.51], [0.979, 3.953, 11.111], [9.642, 1.796, 5.798], [0.574, 0.648, 8.298], [0.895, 0.247, 12.41], [2.032, 9.964, 14.64], [3.122, 2.334, 15.395], [8.234, 5.179, 7.412], [8.244, 9.152, 11.684], [5.866, 0.78, 7.301], [6.801, 5.951, 21.406], [0.698, 3.827, 12.702], [5.052, 7.064, 21.114], [10.339, 6.911, 17.625], [6.8, 4.578, 22.878], [5.089, 4.278, 18.771], [1.554, 3.287, 22.506], [6.782, 0.557, 19.077], [3.303, 4.578, 22.876], [6.939, 3.184, 18.797], [8.553, 8.538, 22.501], [2.47, 3.48, 13.977], [1.555, 9.793, 20.919], [1.904, 7.097, 13.353], [8.639, 4.269, 18.775], [10.342, 0.414, 19.242], [3.301, 5.951, 21.403], [3.302, 9.828, 22.877], [10.302, 0.704, 21.401], [10.302, 4.581, 22.878], [3.303, 2.137, 22.932], [6.803, 7.387, 22.93], [1.592, 9.573, 18.821], [1.554, 4.542, 20.922], [1.423, 8.114, 14.996], [7.436, 9.678, 15.144], [8.892, 2.935, 16.882], [5.044, 5.639, 17.319], [6.88, 5.706, 19.209], [8.551, 4.542, 20.923], [8.553, 3.287, 22.505], [1.574, 0.42, 17.262], [10.302, 2.139, 22.93], [3.302, 7.387, 22.928], [5.052, 1.816, 21.115], [10.302, 7.39, 22.929], [10.276, 5.675, 19.297], [10.286, 6.91, 15.539], [4.461, 7.366, 12.558], [8.551, 9.792, 20.918], [1.459, 2.937, 17.221], [3.272, 0.408, 19.25], [10.358, 8.394, 19.055], [8.831, 6.671, 13.597], [8.552, 7.067, 21.114], [7.892, 4.346, 14.433], [6.825, 8.516, 19.029], [1.584, 4.292, 18.841], [8.583, 8.091, 17.258], [3.252, 8.358, 18.98], [3.34, 1.781, 17.29], [6.802, 0.702, 21.405], [3.353, 5.669, 19.273], [1.598, 5.712, 17.421], [10.302, 9.83, 22.871], [1.554, 8.538, 22.502], [5.052, 9.789, 20.92], [1.554, 1.819, 21.115], [8.632, 9.496, 18.806], [3.386, 6.906, 17.49], [5.053, 4.54, 20.92], [6.803, 2.137, 22.931], [6.803, 9.828, 22.876], [5.053, 8.535, 22.504], [5.077, 2.886, 17.231], [8.552, 1.818, 21.114], [3.302, 0.702, 21.406], [6.738, 6.997, 17.542], [1.552, 7.067, 21.113], [4.97, 9.537, 18.783], [10.301, 5.953, 21.406], [5.053, 3.286, 22.503], [3.299, 3.156, 18.888], [9.54, 4.779, 14.844], [5.074, 8.134, 17.314], [1.539, 8.216, 17.097], [0.23, 1.471, 14.887], [2.487, 4.518, 10.872], [6.749, 1.56, 17.209], [10.418, 1.662, 17.199], [8.788, 5.484, 17.156], [6.948, 6.948, 15.496], [8.248, 8.17, 14.594], [0.807, 4.465, 15.184], [8.741, 0.353, 17.243], [3.372, 7.25, 15.301], [3.417, 2.662, 12.458], [6.833, 1.891, 15.46]]}, "structure_after_r2SCAN": {"cell_angstrom": [10.5, 10.5, 28.0], "elements": "O O Si O O O O O O Si Si Si Si O O Si O Si O O O Si Si O O Si O O Si O O O O Si O Si Si O O Si O O O O O O O O Si O O O Si O O O O Si Si Si Si O Si Si O O O O O Si O O Hf O O Hf O Hf Hf O O O Hf Hf O O Hf O Hf O Hf O O O Hf O Hf O O O O O Hf O O O O O O O O O O O O O O O O Hf O O Hf Hf O O O Hf O O Hf Hf O O O Hf O O Hf Hf O Hf Hf Hf O U O O O O U U O O U O O O O O", "tags": "1100100101001000111011101110101010011110011010010110010101100001001110102121212121212111222222121111122122221112111121111112112222112222122121221111111111111111", "positions_angstrom": [[11.015, 9.796, 14.437], [4.592, 8.355, 9.741], [0.344, 5.976, 5.995], [9.718, 9.804, 5.184], [3.939, 2.32, 9.852], [4.152, 6.838, 7.682], [7.251, 0.693, 5.068], [10.454, 5.006, 9.991], [0.529, 8.757, 7.302], [7.214, 10.246, 11.145], [0.458, 9.596, 8.674], [3.5, 6.407, 6.255], [3.654, 3.466, 11.031], [6.832, 5.11, 6.545], [0.654, 3.058, 7.727], [5.507, 4.121, 6.414], [7.072, 10.213, 9.543], [9.504, 8.298, 10.962], [7.954, 5.504, 8.958], [6.113, 8.684, 7.688], [1.021, 2.613, 10.329], [5.3, 3.145, 9.427], [8.876, 5.318, 10.279], [4.323, 5.068, 5.798], [0.475, 8.432, 11.648], [1.699, 9.472, 11.302], [5.968, 0.54, 16.955], [5.189, 3.599, 7.922], [0.273, 2.086, 8.992], [5.562, 2.706, 5.542], [8.321, 3.969, 11.05], [8.28, 10.356, 7.271], [7.692, 1.262, 11.557], [6.818, 10.139, 7.954], [4.544, 0.043, 5.152], [1.569, 0.417, 13.777], [3.991, 6.578, 13.547], [3.185, 9.109, 11.746], [9.681, 8.975, 9.488], [5.759, 1.071, 5.705], [3.595, 9.379, 7.302], [5.818, 9.66, 11.727], [6.736, 2.468, 9.527], [9.48, 6.137, 6.925], [4.14, 5.01, 13.785], [8.721, 3.647, 7.275], [3.735, 7.748, 5.293], [1.718, 9.482, 9.692], [0.486, 8.895, 5.668], [9.233, 1.997, 9.499], [8.869, 6.804, 10.941], [1.92, 6.02, 6.473], [4.563, 8.34, 8.106], [11.384, 3.324, 18.71], [1.916, 9.595, 5.223], [5.089, 4.215, 10.672], [0.292, 7.362, 5.099], [4.648, 8.564, 11.355], [8.027, 2.456, 10.472], [8.717, 0.44, 5.8], [3.476, 9.358, 5.674], [0.119, 4.393, 5.516], [10.071, 3.192, 6.51], [0.971, 4.144, 10.942], [9.642, 1.796, 5.798], [0.574, 0.648, 8.298], [1.324, 0.322, 12.157], [2.93, 10.168, 14.211], [4.323, 2.327, 15.164], [8.234, 5.179, 7.412], [8.408, 9.254, 11.758], [5.866, 0.78, 7.301], [7.848, 6.145, 21.118], [0.556, 4.296, 12.508], [6.099, 7.258, 20.827], [11.306, 7.131, 17.371], [7.846, 4.772, 22.59], [6.126, 4.457, 18.5], [2.6, 3.481, 22.218], [7.882, 0.685, 18.756], [4.35, 4.772, 22.589], [7.954, 3.336, 18.54], [9.599, 8.732, 22.214], [3.067, 3.361, 14.227], [2.602, 9.987, 20.631], [2.441, 7.031, 13.324], [9.621, 4.48, 18.507], [11.377, 0.65, 18.951], [4.348, 6.145, 21.116], [4.348, 10.022, 22.59], [11.349, 0.898, 21.114], [11.349, 4.775, 22.591], [4.349, 2.331, 22.645], [7.849, 7.581, 22.643], [2.607, 9.758, 18.532], [2.6, 4.736, 20.634], [2.278, 8.374, 14.776], [8.154, 10.087, 15.256], [9.85, 3.136, 16.733], [6.07, 5.829, 17.054], [7.882, 5.847, 18.97], [9.597, 4.736, 20.635], [9.599, 3.481, 22.218], [2.585, 0.667, 17.007], [11.349, 2.333, 22.642], [4.348, 7.581, 22.64], [6.099, 2.01, 20.828], [11.349, 7.584, 22.642], [11.312, 5.848, 19.004], [11.123, 7.23, 15.325], [4.882, 7.264, 12.336], [9.597, 9.986, 20.63], [2.532, 3.204, 16.838], [4.315, 0.597, 18.952], [11.348, 8.612, 18.796], [9.624, 7.254, 13.396], [9.598, 7.261, 20.826], [8.641, 4.849, 13.908], [7.844, 8.653, 18.806], [2.648, 4.548, 18.535], [9.556, 8.386, 16.989], [4.26, 8.557, 18.678], [4.412, 1.922, 17.101], [7.848, 0.896, 21.117], [4.37, 5.862, 18.97], [2.589, 5.962, 17.128], [11.348, 10.024, 22.584], [2.6, 8.731, 22.214], [6.098, 9.983, 20.633], [2.6, 2.013, 20.827], [9.609, 9.735, 18.529], [4.412, 7.108, 17.178], [6.1, 4.734, 20.632], [7.85, 2.331, 22.644], [7.849, 10.022, 22.589], [6.099, 8.729, 22.216], [6.122, 3.062, 16.976], [9.598, 2.012, 20.826], [4.348, 0.896, 21.118], [7.768, 7.167, 17.319], [2.598, 7.261, 20.825], [6.021, 9.709, 18.5], [11.348, 6.147, 21.118], [6.1, 3.48, 22.216], [4.318, 3.35, 18.628], [10.306, 5.232, 14.337], [6.087, 8.325, 17.035], [2.489, 8.471, 16.831], [1.409, 1.864, 14.519], [2.515, 4.603, 10.757], [7.804, 1.772, 16.858], [11.443, 1.932, 17.038], [9.642, 5.787, 16.976], [7.894, 7.268, 15.282], [9.074, 8.67, 14.524], [1.474, 4.673, 14.958], [9.852, 0.607, 16.951], [4.173, 7.36, 15.042], [3.345, 2.718, 12.412], [7.903, 2.296, 15.152]]}, "run_times": ["melt and quench of 2 cells with the learned potential PET-MAD, 64 runs (160 atoms): 1,976 to 4,891 s each on 4 vCPUs (AMD EPYC, Intel Xeon).", "r²SCAN relaxation, 128 runs (160 atoms): 357 to 4,882 s each on 16 vCPUs (AMD EPYC, Intel Xeon).", "HSE06 single point, 4 runs (160 atoms): 571 to 777 s each on 16 vCPUs (AMD EPYC)."]}